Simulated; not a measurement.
{"formula": "Rb2Al2O(PO4)2", "space_group": "P-1", "property": "band gap under pressure", "method": {"name": "r²SCAN, from cells of slightly less and more volume with the shape and atoms relaxed, at 0 K", "program": "dft", "known_error": "In our tests of r²SCAN on nine mostly stiff crystals without moments, the gap's dE/d ln V was on average 1.0 eV from the measured one and its dE/dP 7 meV per GPa, though a soft crystal's error per GPa can be many times that."}, "notes": ["The remaining notes are on the crystal's structure and ground state.", "The gap in r²SCAN is typically 20 to 30% too narrow, by our tests."], "values": {"gap_slope_with_pressure_meV_per_GPa": 138, "gap_slope_with_log_volume_eV": -3.84, "least_direct_gap_slope_with_log_volume_eV": -4.35, "hydrostatic_bulk_modulus_GPa": 27.8}, "structure": {"cell": {"a": 4.858, "b": 7.076, "c": 7.688, "alpha": 97.11, "beta": 107.3, "gamma": 108.62}, "sites": [["Rb", "2i", 0.2138, 0.8061, 0.6511], ["Al", "2i", 0.1642, 0.2383, 0.9721], ["P", "2i", 0.3832, 0.6564, 0.2369], ["O", "1a", 0, 0, 0], ["O", "2i", 0.0701, 0.6866, 0.2063], ["O", "2i", 0.3027, 0.4208, 0.1882], ["O", "2i", 0.3947, 0.2393, 0.5675], ["O", "2i", 0.5058, 0.7464, 0.087]], "relaxed_in": "r²SCAN", "starting_structure": "a calculated one from the Open Quantum Materials Database"}, "ground_state": {"method": "r²SCAN", "program": "dft", "energy_above_hull_meV_per_atom": 11, "band_gap_eV": 5.64, "magnetic_order": "none"}, "notes_on_the_results": {"notes": ["With 2% less and more volume (steps of 0.02 in ln V), and the shape and atoms relaxed, the pressure changes by +0.59 and −0.52 GPa, which is a bulk modulus of 27.8 GPa. Each 1% of volume changes a by 0.23%, b by 0.22% and c by 0.53%, and the angles too.", "The r²SCAN gap changes by +77 meV when squeezed and by −77 meV when stretched, so dE/d ln V is −3.84 eV and dE/dP is 138.0 meV per GPa.", "The least direct gap changes by +88 meV when squeezed and by −86 meV when stretched, so its dE/d ln V is −4.35 eV and its dE/dP is 156.2 meV per GPa."]}, "run_times": {"this_property": ["r²SCAN relaxation in a fixed cell, 11 runs (15 atoms, 192 k-points): from 18 s (2 steps) to 69 s (6 steps) on 16 vCPUs (Intel Xeon), summing to 5.7 min.", "r²SCAN single point with band energies, 3 runs (15 atoms, 48 k-points, bands at 94 k-points): 7 to 14 s each on 16 vCPUs (Intel Xeon), summing to 28 s.", "Together these used 99 vCPU-minutes."]}}